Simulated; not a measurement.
{"formula": "Pd2ZrAl", "space_group": "Fm-3m", "property": "relaxed structure and ground state", "method": {"name": "vdW-DF3-opt2", "program": "VASP 6.6.1", "in_general": "The crystal is relaxed with density functional theory in VASP, a plane-wave PAW code, using vdW-DF3-opt2, a nonlocal van der Waals functional, with spin. DFT starts from a learned potential's guess (PET-MAD or PET-OMat) where that lies near the starting structure, and from the starting structure too where the guess goes far. A few collinear magnetic orders are tried wherever a moment survives, and the relaxation keeps the starting symmetry unless such an order lowers it. All this is at 0 K, for perfectly ordered crystals, without zero-point energy, spin–orbit coupling or a Hubbard U. VASP gives the energies, forces and stresses, and our own optimiser moves the atoms and the cell, with the stress corrected for the finite cutoff."}, "values": {"volume_Å3_per_atom": 16.53, "density_g_per_cm3": 8.31, "formation_energy_eV_per_atom": -0.823, "band_gap_eV": 0.0, "magnetic_order": "none"}, "structure": {"cell": {"a": 6.419}, "sites": [["Pd", "8c", 0.25, 0.25, 0.25], ["Zr", "4a", 0, 0, 0], ["Al", "4b", 0.5, 0.5, 0.5]], "relaxed_in": "vdW-DF3-opt2", "starting_structure": "a calculated one from the Materials Project", "before_relaxation": {"space_group": "Fm-3m", "cell": {"a": 6.425}, "sites": [["Pd", "8c", 0.25, 0.25, 0.25], ["Zr", "4a", 0, 0, 0], ["Al", "4b", 0.5, 0.5, 0.5]]}}, "notes_on_the_results": {"notes": ["Relaxed Pd₂ZrAl: space group Fm-3m, 4 atoms in the primitive cell, 16.53 Å³ per atom, 8.31 g/cm³", "Neighbours: Pd has 4 Al at 2.78 Å, 4 Zr at 2.78 Å and 6 Pd at 3.21 Å. Zr has 8 Pd at 2.78 Å and 6 Al at 3.21 Å. Al has 8 Pd at 2.78 Å and 6 Zr at 3.21 Å.", "Formation energy: −0.823 eV per atom, from fcc Pd (space group Fm-3m, ferromagnetic in vdW-DF3-opt2, unlike the real metal), hcp Zr (space group P6_3/mmc) and fcc Al (space group Fm-3m).", "Magnetism: no moments. No lower state came from starting with parallel spins.", "Band gap (vdW-DF3-opt2): none, so it is a metal. The density of states at the Fermi level, averaged over about 0.1 eV, is 0.70 per eV per atom."]}, "run_times": {"this_calculation": ["VASP, vdW-DF3-opt2 single point, 3 runs (4 atoms, light settings): from 18 s (7×7×7 k-mesh) to 39 s (7×7×7 k-mesh, spin-polarised) on 16 vCPUs (Intel Xeon), summing to 76 s.", "The learned potential PET-OMat, finite-difference Hessian to precondition DFT's relaxation, 2 runs (4 atoms): 9 s each on 4 vCPUs (Intel Xeon).", "VASP, vdW-DF3-opt2 relaxation, 2 runs (4 atoms, 3 steps): 50 s (7×7×7 k-mesh) and 2.5 min (12×12×12 k-mesh) on 16 vCPUs.", "VASP, vdW-DF3-opt2 single point with band energies (4 atoms, 9×9×9 k-mesh, bands at 72 k-points): 19 min on 16 vCPUs (AMD EPYC).", "Together these used 6.4 vCPU-hours."]}}